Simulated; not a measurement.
{"formula": "ZrGeF6", "space_group": "P2/c", "property": "one free layer's structure and bands, and the energy to peel it off the crystal", "method": {"name": "r²SCAN+rVV10, with HSE06 for the gap that is marked so", "program": "dft", "known_error": "In our tests its exfoliation energies lay within the wide scatter of measurements for three crystals and 35% under the one measurement for a fourth, the gaps of 11 monolayers were on average a fifth narrower than tunnelling spectra give on a substrate (which itself narrows them), and the ionisation energies of three dichalcogenides were within 0.15 eV of the usual values on a substrate, so that with the narrow gaps their affinities came out 0.4 to 0.6 eV too large, while wide-gap BN's ionisation energy was 1.5 eV too small. Those tests were all without HSE06."}, "notes": ["The layer's values leave out spin–orbit coupling.", "The layer was relaxed with about 14 Å of vacuum between its images, keeping its symmetry, and wasn't tested for distortions or unstable vibrations. Its cell is converged to about 0.3% by its stress, with any steps made between relaxations in fixed cells.", "The space group and the ground state are the bulk crystal's, as are the sizes of the errors in the later notes, though their warnings about the method hold for the layer too.", "The remaining notes are on the crystal's structure and ground state.", "The gap of a halide in r²SCAN+rVV10 is typically 25 to 35% too narrow, by our tests."], "caution": "Some of these results are doubtful; see the notes after them.", "values": {"exfoliation_energy_meV_per_Å2": 19.1, "exfoliation_energy_meV_per_atom": 48, "exfoliation_energy_without_relaxing_the_layer_meV_per_Å2": 23.1, "layer_band_gap_eV": 5.21, "layer_gap_is_direct": true, "layer_valence_top_at": "Γ", "layer_conduction_bottom_at": "Γ", "layer_band_gap_hse06_eV": 6.18, "layer_ionisation_energy_eV": 7.63, "layer_electron_affinity_eV": 2.42, "layer_magnetic_order": "none", "layer_thickness_between_outermost_nuclei_Å": 4.13, "layer_strain_when_freed_percent": {"least": -2.0, "greatest": 0.3}, "layer_spacing_in_the_crystal_Å": 5.19, "shortest_contact_between_layers_Å": 2.85}, "structure": {"free_layer": {"layer_group_in_its_standard_setting": "p112/a", "cell": {"a": 6.386, "b": 6.917, "gamma": 116.89}, "columns": ["element", "x", "y", "height_Å"], "atoms": [["Zr", 0.25, 0.25, -0.265], ["Zr", 0.75, 0.75, 0.265], ["Ge", 0.25, 0.75, -2.065], ["Ge", 0.75, 0.25, 2.065], ["F", 0.1711, 0.4199, -1.64], ["F", 0.3289, 0.0801, -1.64], ["F", 0.5893, 0.4898, -1.038], ["F", 0.9107, 0.0102, -1.038], ["F", 0.0243, 0.6956, -0.741], ["F", 0.4757, 0.8044, -0.741], ["F", 0.5243, 0.1956, 0.741], ["F", 0.9757, 0.3044, 0.741], ["F", 0.0893, 0.9898, 1.038], ["F", 0.4107, 0.5102, 1.038], ["F", 0.6711, 0.9199, 1.64], ["F", 0.8289, 0.5801, 1.64]], "relaxed_in": "r²SCAN+rVV10"}, "bulk_crystal": {"cell": {"a": 6.422, "b": 5.195, "c": 7.114, "beta": 118.74}, "sites": [["Zr", "2e", 0, 0.0363, 0.25], ["Ge", "2f", 0.5, 0.5902, 0.25], ["F", "4g", 0.105, 0.1963, 0.0173], ["F", "4g", 0.2424, 0.3112, 0.4174], ["F", "4g", 0.3256, 0.15, 0.8053]], "relaxed_in": "r²SCAN+rVV10", "starting_structure": "a guess, made by putting other elements into another crystal's structure, and relaxing or resizing it with learned potentials"}}, "ground_state": {"method": "r²SCAN+rVV10", "program": "dft", "energy_above_hull_meV_per_atom": 18, "magnetic_order": "none"}, "notes_on_the_results": {"notes": ["Where the edges lie is less sure than the gap, since other valleys may come close.", "In HSE06, by the DFT code, at the same positions and without spin–orbit coupling, the layer's gap is 6.18 eV, direct or nearly so. The crystal's gap in HSE06 is 5.80 eV.", "The shortest contact between the crystal's layers is Ge–F, which may be partly a chemical bond, unlike those in the van der Waals crystals of our tests.", "The remaining notes are on the crystal's structure and ground state.", "An estimate puts this formula's other structure higher. It rests on a stored DFT result in the DFT code's r²SCAN, shifted by a fit to the scale of the DFT code's r²SCAN+rVV10. Only the shift depends on a structure that a learned potential relaxed."]}, "run_times": {"this_property": ["r²SCAN+rVV10 single point, 4 runs (16 atoms): from 9 s (96 k-points) to 20 s (16 k-points, cell with vacuum) on 4 vCPUs (AMD EPYC), summing to 55 s.", "r²SCAN+rVV10 single point, 5 runs (16 atoms, 96 k-points): 7 to 10 s each on 16 vCPUs, summing to 40 s.", "r²SCAN+rVV10 relaxation in a fixed cell, 5 runs (16 atoms, 16 k-points, cell with vacuum): from 7 s (5 steps) to 13 s (6 steps) on 16 vCPUs (AMD EPYC), summing to 57 s.", "r²SCAN+rVV10 single point with band energies, 2 runs (16 atoms, 16 k-points, cell with vacuum): 18 s (bands at 51 k-points) and 20 s (bands at 32 k-points) on 16 vCPUs.", "HSE06 single point with band energies (16 atoms, 9 k-points, bands at 5 k-points, cell with vacuum): 22 s on 32 vCPUs (AMD EPYC).", "HSE06 single point with band energies (16 atoms, 30 k-points, bands at 4 k-points): 22 s on 16 vCPUs (AMD EPYC).", "Together these used 57 vCPU-minutes."]}}